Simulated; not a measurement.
{"formula": "MgMn3Ru3As4", "space_group": "P-6m2", "property": "Mössbauer parameters", "of": {"nucleus": "99Ru"}, "method": {"name": "r²SCAN", "program": "dft", "known_error": "In our tests its isomer shifts missed 11 measured ones by 0.06 mm/s on average, of a range of 1.9."}, "notes": ["The parameters are for atoms at rest. Velocities are for the γ ray of 89.4 keV. The coupling is eQVzz, for the excited level's tabulated quadrupole moment Q of +231 mb (Stone, IAEA, INDC(NDS)-0833, 2021).", "The hyperfine field rests on the calculated magnetic order, leaves out its orbital and dipolar parts, which can be as large, and isn't given as a value. In our tests on two oxides, with parallel spins, it was 0.9 and 2.9 times the measured one.", "The isomer shift is against Ru metal, from the density at the nucleus by a straight line that is fitted to the measured shifts of 11 sites. Four of those are complex ions, which we calculated in salts of our own choice. We haven't compared this nucleus's calculated couplings with measured ones.", "The gradients are those of the magnetic state, whose order, uneven filling of the orbitals or slight distortion can give a site a gradient or an asymmetry that the structure's symmetry forbids.", "Where the asymmetry is near 1, the signs and Vzz's axis say little.", "The remaining notes are on the crystal's structure and ground state.", "r²SCAN can give a metal moments that are too large, or that the real one lacks, and can choose the wrong order."], "caution": "Some of these results are doubtful; see the notes after them.", "structure": {"cell": {"a": 7.388, "c": 3.571}, "sites": [["Mg", "1a", 0, 0, 0], ["Mn", "3j", 0.5408, 0.4592, 0], ["Ru", "3k", 0.2012, 0.7988, 0.5], ["As", "1c", "1/3", "2/3", 0], ["As", "3k", 0.8245, 0.1755, 0.5]], "relaxed_in": "r²SCAN", "starting_structure": "a calculated one from the Open Quantum Materials Database"}, "values": {"sites": {"Ru": {"isomer_shift_mm_per_s": -0.61, "quadrupole_coupling_mm_per_s": 0.37, "Vzz_1e21_V_per_m2": 4.77, "asymmetry": 0.95, "Vzz_axis": "along c", "contact_hyperfine_field_T": null}}}, "ground_state": {"method": "r²SCAN", "program": "dft", "energy_above_hull_meV_per_atom": 59, "magnetic_order": "ferromagnetic"}, "notes_on_the_results": {"notes": ["At Ru, a coarser mesh of k-points changes the quadrupole coupling by 0.03 mm/s.", "At Ru the calculation gives a contact hyperfine field of −19.4 T, counted as positive along the crystal's net spin moment.", "By Löwdin's projections, Ru's d orbitals hold 7.63 electrons, and dxy + dx²−y² − (dxz + dyz)/2 − dz² is −0.12, with z along the axis of Vzz. These counts move charge from anions to cations, so they compare only between sites with like neighbours, and to about 0.03 electron. A positive imbalance makes Vzz more positive, but uneven p orbitals, which aren't counted, often outweigh it."]}, "run_times": {"this_property": ["r²SCAN single point with electric field gradients, 2 runs (11 atoms, spin-polarised): 40 s (686 k-points) and 1.8 min (1,458 k-points) on 16 vCPUs (AMD EPYC).", "r²SCAN single point (11 atoms, 784 k-points, spin-polarised): 73 s on 16 vCPUs (AMD EPYC).", "Together these used 58 vCPU-minutes."]}}